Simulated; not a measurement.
{"formula": "TiTaSbO6", "space_group": "P-31c", "property": "electric field gradients and quadrupole couplings", "method": {"name": "r²SCAN", "program": "dft", "known_error": "In our tests on 74 crystals, 83 quadrupole couplings of various elements lay typically 10% from the measured ones, and within 25% four times in five, though small ones can be far off."}, "notes": ["The gradients are for atoms at rest. Vzz is the tensor's principal value of largest size. A coupling is the size of eQVzz/h, for the isotope's tabulated quadrupole moment Q (Stone, IAEA, INDC(NDS)-0833, 2021).", "Spin–orbit coupling is left out, which can move the gradients at and beside Ta and Sb. In our tests it moved some heavy elements' by next to nothing, and Bi's in Bi₂Se₃ by over half.", "The remaining notes are on the crystal's structure and ground state.", "The gap in r²SCAN is typically 20 to 30% too narrow, by our tests."], "structure": {"cell": {"a": 5.19, "c": 9.611}, "sites": [["Ti", "2c", "1/3", "2/3", 0.25], ["Ta", "2d", "2/3", "1/3", 0.25], ["Sb", "2b", 0, 0, 0], ["O", "12i", 0.0031, 0.3647, 0.1384]], "relaxed_in": "r²SCAN", "starting_structure": "a calculated one from the Alexandria database"}, "values": {"sites": {"Ti": {"Vzz_1e21_V_per_m2": 0.82, "asymmetry": 0.0, "isotope": "49Ti", "quadrupole_coupling_size_MHz": 4.88, "highest_NQR_line_MHz": 1.05}, "Ta": {"Vzz_1e21_V_per_m2": 10.9, "asymmetry": 0.0, "isotope": "181Ta", "quadrupole_coupling_size_MHz": 837, "highest_NQR_line_MHz": 179}, "Sb": {"Vzz_1e21_V_per_m2": -2.34, "asymmetry": 0.0, "Vzz_axis": "along c", "isotope": "121Sb", "quadrupole_coupling_size_MHz": 30.8, "highest_NQR_line_MHz": 9.23}, "O": {"Vzz_1e21_V_per_m2": 4.4, "asymmetry": 0.34, "isotope": "17O", "quadrupole_coupling_size_MHz": 2.72, "highest_NQR_line_MHz": 0.799}}}, "ground_state": {"method": "r²SCAN", "program": "dft", "energy_above_hull_meV_per_atom": 107, "magnetic_order": "none"}, "notes_on_the_results": {"notes": ["By Löwdin's projections, Sb's p orbital along the axis of Vzz holds 0.52 electrons, and the two across it 0.50 each on average. These counts move charge from anions to cations, so they compare only between sites with like neighbours, and to about 0.03 electron. In our tests an imbalance of under 0.2 electron followed the gradient poorly.", "The remaining notes are on the crystal's structure and ground state.", "Another structure of this formula, one from the Materials Project in space group P-1, lies 99 meV per atom below the crystal."]}, "run_times": {"this_property": ["r²SCAN single point with electric field gradients (18 atoms, 196 k-points): 10 s on 4 vCPUs (AMD EPYC).", "r²SCAN single point (18 atoms, 196 k-points): 14 s on 4 vCPUs (AMD EPYC).", "Together these used 96 vCPU-seconds."]}}